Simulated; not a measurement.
{"material": "amorphous Si₅₃N₃₀H₁₇ at 2.178 g/cm³", "nominal_atomic_percent": {"H": 17.0, "N": 30.0, "Si": 53.0}, "how_its_cells_were_made": "Learned potentials (NEPs) cooled 6 melts of about 114 atoms (starting temperature 3100 to 3700 K) at 6.8 to 110 K/ps, at the stated density. Of several coolings of each, the amorphous one of lowest energy was annealed by the learned potential PET-MAD. The amorphous ones were 6 from NEP89. VASP, in r²SCAN+rVV10 without spin, then relaxed each glass's atoms at 0 K. Springs hindered gas molecules from forming while it was hot. The density is an input. So fast a quench leaves far more dangling bonds than a real film has, and the composition may really crystallise or unmix.", "cell": "Number 4 of 6. One cell's values scatter about the glass's.", "atoms_in_the_cell": {"H": 19, "N": 33, "Si": 59}, "structure": {"method": "A learned potential's quench, last relaxed in r²SCAN+rVV10 by our DFT code.", "cubic_cell_side_angstrom": 11.77, "positions_angstrom": {"H": [[11.3, 10.07, 1.08], [7.3, 10.27, 6.79], [3.12, 11.01, 5.88], [0.28, 10.8, 9.38], [3.01, 6.86, 4.03], [4.1, 5.82, 11.08], [3.29, 9.79, 9.43], [4.75, 10.78, 6.75], [10.07, 8.32, 10.77], [4.1, 2.03, 7.7], [1.04, 7.28, 0.78], [6.55, 6.28, 10.46], [0.2, 7.91, 2.89], [8.09, 10.75, 10.92], [8.53, 4.81, 11.04], [2.11, 11.02, 11.63], [10.53, 5.73, 6.07], [8.55, 8.98, 5.3], [1.83, 0.29, 4.05]], "N": [[6.0, 4.47, 6.99], [11.59, 0.82, 7.51], [11.41, 2.91, 5.63], [7.07, 6.31, 9.58], [3.17, 5.6, 6.37], [5.34, 7.2, 7.62], [2.8, 2.58, 9.98], [1.75, 9.47, 4.3], [10.78, 3.27, 8.35], [5.09, 10.05, 7.36], [0.95, 10.09, 6.98], [9.45, 1.58, 10.22], [5.52, 2.97, 9.61], [2.41, 0.27, 8.5], [10.96, 7.88, 7.51], [9.79, 5.87, 8.93], [9.84, 10.34, 7.2], [3.91, 4.85, 11.31], [8.88, 1.27, 7.47], [5.11, 1.6, 0.29], [2.9, 11.56, 11.29], [0.88, 7.15, 5.44], [10.25, 0.34, 5.09], [3.21, 8.38, 6.24], [8.21, 7.91, 7.64], [9.39, 8.49, 10.03], [10.89, 9.28, 4.95], [1.74, 3.01, 7.48], [0.68, 5.49, 7.84], [6.67, 9.22, 9.42], [8.07, 3.65, 8.74], [3.67, 4.79, 8.58], [5.09, 0.01, 9.65]], "Si": [[8.08, 0.86, 11.08], [5.78, 1.44, 10.47], [11.77, 4.47, 11.17], [0.42, 8.38, 4.26], [0.1, 2.52, 7.21], [1.98, 10.8, 3.22], [2.95, 4.64, 0.99], [7.85, 11.02, 3.35], [7.13, 0.97, 7.29], [7.53, 8.17, 1.2], [2.78, 1.94, 8.35], [4.23, 10.96, 2.52], [0.94, 5.81, 1.07], [3.71, 0.66, 0.79], [10.98, 1.59, 11.07], [8.35, 5.14, 9.6], [8.43, 0.83, 1.63], [2.28, 9.8, 5.91], [4.66, 5.57, 7.37], [4.19, 4.23, 2.81], [4.8, 1.13, 3.66], [6.83, 0.88, 4.85], [10.33, 2.02, 4.54], [6.75, 7.65, 8.54], [2.75, 2.62, 3.81], [2.61, 6.95, 5.45], [4.02, 3.82, 9.96], [9.3, 2.45, 8.67], [6.19, 9.48, 2.63], [2.23, 4.71, 7.57], [7.33, 5.77, 1.98], [11.17, 9.37, 6.68], [2.22, 2.4, 1.44], [10.1, 0.24, 6.82], [3.42, 11.24, 9.71], [8.05, 2.85, 4.34], [10.2, 10.66, 4.07], [0.48, 3.29, 4.12], [6.9, 4.68, 5.41], [4.87, 8.51, 6.57], [7.97, 6.68, 4.41], [9.64, 7.56, 8.57], [6.0, 8.01, 4.48], [11.63, 6.51, 6.68], [9.37, 6.95, 2.52], [5.64, 5.77, 3.77], [5.58, 2.51, 1.81], [11.64, 11.02, 2.19], [10.29, 3.61, 1.25], [1.38, 2.58, 11.03], [7.83, 3.22, 1.96], [10.72, 1.29, 1.56], [11.21, 4.85, 8.94], [6.09, 10.75, 8.61], [6.5, 3.19, 8.15], [11.24, 5.1, 2.82], [0.87, 11.38, 8.14], [8.44, 9.37, 6.71], [7.9, 9.13, 10.69]]}}, "density": {"method": "It's an input.", "g_per_cm3": 2.18}, "pressure": {"method": "The static pressure at that density, in r²SCAN+rVV10 by our DFT code.", "known_error": "It was within 1.5 GPa of VASP's in 19 films. It depends on the quench, and isn't a prediction of a deposited film's stress.", "gpa": -2.3}, "thermal_conductivity": {"method": "Calculated by the harmonic theory of Allen and Feldman, in r²SCAN+rVV10 without spin, by our plane-wave PAW DFT code. That relaxed the cell's atoms again at its volume, to 0.003 eV/Å, and found its force constants by perturbation theory, at 500 eV and the k-point (¼, ¼, ¼). They were interpolated to 4×4×4 wavevectors. The long-ranged forces of the Born charges are left out in this cell, where the filled and empty levels at that k-point, which may be a defect's, lie within 0.5 eV, and the levels there are smeared by 0.05 eV. A mode's diffusivity sums its couplings to the others by the heat flux, and we gave that sum's delta function a Gaussian's standard deviation of 1.4 meV, which is four spacings of the lower half of the modes. The modes have Bose–Einstein statistics, and the structure is frozen at every temperature. Anharmonicity, the long free paths of sound waves, any electrons' heat and a film's interfaces are left out.", "known_error": "It failed its check, and can read far too low. For 17 films of silicon nitride, silicon and carbon at room temperature, it gave a median 0.7 of the measured value, and 0.4 to 1.0 for eight in ten. It told them apart no better than one constant does. Hydrogenated silicon came out at a third of the measured value, and a bulk diamond-like carbon at under a tenth. Three carbon films read 0.8 to 1.5 at room temperature, and 0.4 to 0.9 at 100 K.", "at_300_k_w_per_m_k": 0.687, "along_x_y_and_z_at_300_k_w_per_m_k": [0.838, 0.719, 0.504], "by_temperature_w_per_m_k": {"100 K": 0.341, "150 K": 0.484, "200 K": 0.578, "250 K": 0.642, "300 K": 0.687, "400 K": 0.743, "500 K": 0.774, "600 K": 0.794}}, "run_times": ["r²SCAN+rVV10 relaxation, perturbation theory and Allen–Feldman sums in our DFT code (111 atoms): 548 s on 16 vCPUs (AMD EPYC)."]}